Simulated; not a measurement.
{"formula": "Zr2Pt2AlBi", "space_group": "I-42d", "property": "band gap", "method": {"name": "HSE06, without phonons or spin–orbit coupling, but for the values that name the coupling", "program": "dft", "known_error": "In our tests on nine compounds of Pd, Pt or Ir without moments, none an oxide, fluoride or chloride, HSE06 missed the measured gap by 0.3 eV on average, either way."}, "notes": ["The change that spin–orbit coupling makes to the gap is from HSE06 made self-consistent with it."], "values": {"band_gap_eV": 1.29, "gap_type": "direct", "valence_top_at": "Γ", "conduction_bottom_at": "Γ", "least_direct_gap_eV": 1.29, "band_gap_with_spin_orbit_eV": 1.15, "least_direct_gap_with_spin_orbit_eV": 1.15}, "structure": {"cell": {"a": 6.366, "c": 12.704}, "sites": [["Zr", "8c", 0, 0, 0.2454], ["Pt", "8d", 0.2289, 0.25, 0.125], ["Al", "4a", 0, 0, 0], ["Bi", "4b", 0, 0, 0.5]], "relaxed_in": "r²SCAN", "starting_structure": "a calculated one from the Open Quantum Materials Database"}, "ground_state": {"method": "r²SCAN", "program": "dft", "energy_above_hull_meV_per_atom": 0, "band_gap_eV": 1.1, "band_gap_with_spin_orbit_eV": 0.97, "magnetic_order": "none"}, "notes_on_the_results": {"notes": ["The coupling changes the ground state's gap, and its direct gaps on average, by so little that the bands are taken not to be inverted by it."]}, "run_times": {"this_property": ["HSE06 single point with band energies, 2 runs (12 atoms): 31 s (32 k-points, bands at 3 k-points) and 72 s (75 k-points, bands at 5 k-points) on 16 vCPUs (AMD EPYC).", "HSE06+SOC single point with band energies (12 atoms, 75 k-points, bands at 2 k-points): 4.8 min on 32 vCPUs (AMD EPYC).", "Together these used 3.0 vCPU-hours."]}}